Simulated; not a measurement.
{"formula": "ZrAgZn", "space_group": "P-6m2", "property": "orbital make-up of the electronic states", "method": {"name": "r²SCAN, with Löwdin's projections of the states", "program": "our DFT code", "known_error": "In our tests on 61 crystals, our DFT code and VASP agreed within 0.05 eV on a centre and 1 point on a share nine times in ten, but another choice of orbitals often changes a share by 10 to 60% of itself, and typically moves a centre by 0.1 eV, or by 0.3 for an early metal's d and 0.7 for a metal's p."}, "notes": ["Our DFT code projects the states on free atoms' orbitals, made orthogonal by Löwdin's method, and our own script averages over energy, so counts and shares are approximate.", "A shell's centre is the mean energy of the middle 80% of its filled states, over all its element's atoms, and its marks are the means around their 10% and 90% points. Its count includes its share of the bonds, so a formally empty shell has one too.", "In our tests against measurement (in arXiv:1505.05245 and arXiv:2007.11150), r²SCAN put the d states of Zn and Cd 1.6 to 3.2 eV too high.", "Energies are from the Fermi level, and states are counted down to −12 eV, or −17 for Zr 4d and Zn 3d. A shell may have gaps between its marks, so its centre is a mean and needn't be a level. Weight in a distant band can pull a mark far out, and the centre too.", "Densities of states are of both spins, and are converged to about 5%, except beside narrow peaks and in dips. Those at the Fermi level are averaged over about 0.1 eV, so beside a steep edge they take in its tail.", "The rest of the states lies in shells that aren't named, such as most elements' outer s, or in no orbital, as between the atoms. Most metals' empty p shells aren't projected on, so their neighbours' counts and shares take in part of that weight."], "values": {"filled_shells": {"Zr 4d": {"electrons_per_atom": 3.4, "centre_eV": -1.9, "lower_mark_eV": -5.7, "upper_mark_eV": -0.3}, "Ag 4d": {"electrons_per_atom": 9.7, "centre_eV": -5.42, "lower_mark_eV": -6.4, "upper_mark_eV": -4.4}, "Zn 3d": {"electrons_per_atom": 9.9, "centre_eV": -7.47, "lower_mark_eV": -7.6, "upper_mark_eV": -6.9}}, "states_at_the_fermi_level_per_eV_per_atom": 0.58, "mean_states_per_eV_per_atom_in_ranges_from_the_fermi_level": {"−1.5 to 0 eV": 0.63, "−0.3 to 0 eV": 0.6, "0 to 0.3 eV": 0.47, "0 to 1.5 eV": 0.62}, "shares_at_the_fermi_level_percent": {"Zr 4d": 62, "Ag 4d": 4, "Zn 3d": 1, "the rest": 34}, "states_at_the_fermi_level_per_eV_per_atom_of_its_element": {"Zr 4d": 1.08, "Ag 4d": 0.067, "Zn 3d": 0.014}}, "structure": {"cell": {"a": 4.606, "c": 2.89}, "sites": [["Zr", "1a", 0, 0, 0], ["Ag", "1d", "1/3", "2/3", 0.5], ["Zn", "1f", "2/3", "1/3", 0.5]], "relaxed_in": "r²SCAN", "starting_structure": "a calculated one from the Alexandria database"}, "ground_state": {"method": "r²SCAN", "program": "our DFT code", "energy_above_hull_meV_per_atom": 51, "magnetic_order": "none"}, "notes_on_the_results": {"notes": ["Within 1.5 eV of the Fermi level the density of states, per eV and atom and averaged over about 0.1 eV, is highest (1.03) at +1.10 eV. Within 1.5 eV of the Fermi level it is lowest (0.34) at −0.35 eV.", "The remaining notes are on the crystal's structure and ground state.", "Another structure of this formula, one from Alexandria in space group P6_3/mmc, lies 10 meV per atom below the crystal."]}, "run_times": {"this_property": ["Our DFT code, r²SCAN single point with density of states (3 atoms, 972 k-points, 6,647-point k-mesh for the density of states): 28 s on 4 vCPUs (AMD EPYC)."]}}